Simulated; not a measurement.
{"formula": "C4H21NO6", "space_group": "P2_1/m", "property": "Bader charges", "method": {"name": "r²SCAN+rVV10, with Bader's analysis of the density", "program": "our DFT code", "known_error": "In our tests on over 100 crystals, our DFT code's and VASP's mean charges of an element differed by 0.01 e in the median, and by about 0.3 e at most, in perchlorates, where our DFT code's match a calculation with all the electrons."}, "notes": ["Sites are numbered by element in the order of the structure's list, and are given only where an element's atoms differ by 0.05 e or more.", "A Bader charge is not an oxidation state: in a salt it's usually smaller, and in an alloy it also counts how the atoms share the space.", "Our own script averages the atoms' charges, and gives any maximum of the density on a bond between two like atoms of a non-metal or metalloid to those atoms.", "The remaining notes are on the crystal's structure and ground state.", "In a crystal of molecules, the gap in r²SCAN+rVV10 was typically 35 to 45% narrower than by G₀W₀ in our tests."], "structure": {"cell": {"a": 7.423, "b": 7.88, "c": 8.47, "beta": 103.34}, "sites": [["C", "4f", 0.1979, 0.1027, 0.1577], ["C", "4f", 0.2325, 0.1518, 0.3372], ["H", "2e", 0.0983, 0.25, 0.9531], ["H", "2e", 0.6535, 0.25, 0.6039], ["H", "2e", 0.6688, 0.25, 0.96], ["H", "2e", 0.8597, 0.25, 0.5899], ["H", "2e", 0.8776, 0.25, 0.0725], ["H", "4f", 0.1169, -0.0133, 0.1286], ["H", "4f", 0.1443, 0.1499, 0.7005], ["H", "4f", 0.1218, 0.1031, 0.39], ["H", "4f", 0.2927, 0.5895, 0.6176], ["H", "4f", 0.2936, 0.5933, 0.8024], ["H", "4f", 0.3301, 0.085, 0.1222], ["H", "4f", 0.3626, 0.0987, 0.4064], ["H", "4f", 0.4561, 0.1497, 0.7426], ["O", "2e", 0.0685, 0.25, 0.7109], ["O", "2e", 0.5378, 0.25, 0.7575], ["O", "2e", 0.7307, 0.25, 0.5233], ["O", "2e", 0.7393, 0.25, 0.0735], ["O", "4f", 0.2999, 0.5146, 0.7124], ["N", "2e", 0.0972, 0.25, 0.0734]], "relaxed_in": "r²SCAN+rVV10", "starting_structure": "a measured one from the Crystallography Open Database"}, "values": {"mean_charges_e": {"C": 0.17, "H": 0.39, "O": -1.29, "N": -1.12}, "charges_of_unlike_sites_e": {"C1": 0.33, "C2": 0.01, "H1": 0.43, "H2": 0.64, "H3": 0.63, "H4": 0.64, "H5": 0.62, "H6": 0.02, "H7": 0.63, "H8": 0.01, "H9": 0.64, "H10": 0.64, "H11": 0.0, "H12": 0.01, "H13": 0.64}, "mean_basin_volumes_Å3": {"C": 8.4, "H": 3.8, "O": 18.8, "N": 12.0}}, "ground_state": {"method": "r²SCAN+rVV10", "program": "our DFT code", "energy_above_hull_meV_per_atom": 41, "magnetic_order": "none"}, "notes_on_the_results": {"notes": ["The remaining notes are on the crystal's structure and ground state.", "Its volume ends 10% smaller than in the measured structure from which it began. The calculation leaves out thermal and zero-point expansion."]}, "run_times": {"this_property": ["Our DFT code, r²SCAN+rVV10 single point with Bader charges (64 atoms, 80 k-points): 11 s on 16 vCPUs (AMD EPYC)."]}}